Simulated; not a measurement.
{"formula": "InGeSbO6", "space_group": "P4_2nm", "property": "infrared spectrum", "method": {"name": "r²SCAN, from the harmonic vibrations at Γ and the Born charges", "program": "dft", "known_error": "In our tests of r²SCAN on 200 measured infrared and Raman lines of 41 crystals, half of the frequencies were within 1.6% and nine in ten within 7%, soft ones worst, but no intensity was compared with a measurement."}, "notes": ["By symmetry, the optical modes are 3B1 + 9B2, seen in Raman spectra alone; 8A1 + 14E, seen in both Raman and infrared spectra; and 3A2, seen in neither.", "Only a few kinds of bond are examined in naming a mode's motion, so it may also stretch others.", "The lines are at their harmonic, transverse frequencies. Stability away from Γ wasn't calculated. Intensities are areas, averaged over directions and for a mole of the formula as it's written. A relative one has the largest as 100, and is null where symmetry forbids the line. Brackets give the direction of the field that is absorbed. Only the main shares of the kinetic energy are given.", "The values leave out spin–orbit coupling.", "The remaining notes are on the crystal's structure and ground state.", "The gap of an oxide of Zn, Cd, In or tetravalent Sn in r²SCAN is often half the real one."], "structure": {"cell": {"a": 4.662, "c": 9.251}, "sites": [["In", "2a", 0, 0, 0], ["Ge", "2a", 0, 0, 0.332], ["Sb", "2a", 0, 0, 0.667], ["O", "4c", 0.1801, 0.1801, 0.4937], ["O", "4c", 0.1976, 0.1976, 0.1817], ["O", "4c", 0.2089, 0.2089, 0.8224]], "relaxed_in": "r²SCAN", "starting_structure": "a calculated one from the Alexandria database"}, "values": {"infrared_active_lines": 22, "strongest_line_cm-1": 454, "its_intensity_km_per_mol": 2335, "total_intensity_km_per_mol": 7084, "highest_polar_longitudinal_frequency_cm-1": 791, "lines": [{"frequency_cm-1": 99, "symmetry": "E (⊥ c)", "relative_intensity": 0, "raman_active": true, "kinetic_energy": "In 72%, Sb 21%"}, {"frequency_cm-1": 113, "symmetry": "B1", "relative_intensity": null, "raman_active": true, "kinetic_energy": "O 100%"}, {"frequency_cm-1": 132, "symmetry": "E (⊥ c)", "relative_intensity": 0, "raman_active": true, "kinetic_energy": "Ge 42%, Sb 37%"}, {"frequency_cm-1": 157, "symmetry": "B2", "relative_intensity": null, "raman_active": true, "kinetic_energy": "In 52%, Sb 26%"}, {"frequency_cm-1": 184, "symmetry": "A2", "relative_intensity": null, "raman_active": false, "kinetic_energy": "O 100%"}, {"frequency_cm-1": 186, "symmetry": "E (⊥ c)", "relative_intensity": 8, "raman_active": true, "kinetic_energy": "In 59%, O 22%"}, {"frequency_cm-1": 239, "symmetry": "A2", "relative_intensity": null, "raman_active": false, "kinetic_energy": "O 100%"}, {"frequency_cm-1": 251, "symmetry": "B2", "relative_intensity": null, "raman_active": true, "kinetic_energy": "Sb 53%, In 33%"}, {"frequency_cm-1": 254, "symmetry": "E (⊥ c)", "relative_intensity": 4, "raman_active": true, "kinetic_energy": "O 44%, Sb 36%, Ge 18%"}, {"frequency_cm-1": 265, "symmetry": "A1 (∥ c)", "relative_intensity": 0, "raman_active": true, "kinetic_energy": "In 67%, Sb 22%"}, {"frequency_cm-1": 267, "symmetry": "E (⊥ c)", "relative_intensity": 54, "raman_active": true, "kinetic_energy": "Ge 54%, O 42%"}, {"frequency_cm-1": 273, "symmetry": "E (⊥ c)", "relative_intensity": 1, "raman_active": true, "kinetic_energy": "O 63%, Ge 18%"}, {"frequency_cm-1": 285, "symmetry": "B2", "relative_intensity": null, "raman_active": true, "kinetic_energy": "Ge 69%, O 18%"}, {"frequency_cm-1": 285, "symmetry": "E (⊥ c)", "relative_intensity": 16, "raman_active": true, "kinetic_energy": "O 81%, Sb 17%"}, {"frequency_cm-1": 302, "symmetry": "B1", "relative_intensity": null, "raman_active": true, "kinetic_energy": "O 100%"}, {"frequency_cm-1": 321, "symmetry": "E (⊥ c)", "relative_intensity": 8, "raman_active": true, "kinetic_energy": "Ge 34%, O 28%, Sb 26%"}, {"frequency_cm-1": 334, "symmetry": "A1 (∥ c)", "relative_intensity": 1, "raman_active": true, "kinetic_energy": "Ge 67%, Sb 32%"}, {"frequency_cm-1": 401, "symmetry": "B1", "relative_intensity": null, "raman_active": true, "kinetic_energy": "O 100%"}, {"frequency_cm-1": 414, "symmetry": "A2", "relative_intensity": null, "raman_active": false, "kinetic_energy": "O 100%"}, {"frequency_cm-1": 454, "symmetry": "E (⊥ c)", "relative_intensity": 0, "raman_active": true, "kinetic_energy": "O 99%"}, {"frequency_cm-1": 454, "symmetry": "A1 (∥ c)", "relative_intensity": 100, "raman_active": true, "kinetic_energy": "O 75%", "motion": "stretches Ge–O and Sb–O"}, {"frequency_cm-1": 528, "symmetry": "E (⊥ c)", "relative_intensity": 0, "raman_active": true, "kinetic_energy": "O 96%"}, {"frequency_cm-1": 538, "symmetry": "E (⊥ c)", "relative_intensity": 5, "raman_active": true, "kinetic_energy": "O 99%"}, {"frequency_cm-1": 557, "symmetry": "B2", "relative_intensity": null, "raman_active": true, "kinetic_energy": "O 93%"}, {"frequency_cm-1": 573, "symmetry": "A1 (∥ c)", "relative_intensity": 0, "raman_active": true, "kinetic_energy": "O 100%"}, {"frequency_cm-1": 575, "symmetry": "A1 (∥ c)", "relative_intensity": 2, "raman_active": true, "kinetic_energy": "O 99%", "motion": "stretches Ge–O"}, {"frequency_cm-1": 580, "symmetry": "B2", "relative_intensity": null, "raman_active": true, "kinetic_energy": "O 98%", "motion": "stretches Ge–O"}, {"frequency_cm-1": 593, "symmetry": "E (⊥ c)", "relative_intensity": 11, "raman_active": true, "kinetic_energy": "O 95%", "motion": "stretches Sb–O"}, {"frequency_cm-1": 596, "symmetry": "E (⊥ c)", "relative_intensity": 14, "raman_active": true, "kinetic_energy": "O 98%", "motion": "stretches Sb–O and Ge–O"}, {"frequency_cm-1": 616, "symmetry": "E (⊥ c)", "relative_intensity": 79, "raman_active": true, "kinetic_energy": "O 91%", "motion": "stretches Sb–O"}, {"frequency_cm-1": 628, "symmetry": "A1 (∥ c)", "relative_intensity": 0, "raman_active": true, "kinetic_energy": "O 100%", "motion": "stretches Sb–O"}, {"frequency_cm-1": 653, "symmetry": "B2", "relative_intensity": null, "raman_active": true, "kinetic_energy": "O 85%"}, {"frequency_cm-1": 668, "symmetry": "B2", "relative_intensity": null, "raman_active": true, "kinetic_energy": "O 89%"}, {"frequency_cm-1": 745, "symmetry": "B2", "relative_intensity": null, "raman_active": true, "kinetic_energy": "O 95%", "motion": "stretches Sb–O and Ge–O"}, {"frequency_cm-1": 754, "symmetry": "A1 (∥ c)", "relative_intensity": 0, "raman_active": true, "kinetic_energy": "O 99%", "motion": "stretches Sb–O and Ge–O"}, {"frequency_cm-1": 790, "symmetry": "A1 (∥ c)", "relative_intensity": 0, "raman_active": true, "kinetic_energy": "O 99%"}, {"frequency_cm-1": 802, "symmetry": "B2", "relative_intensity": null, "raman_active": true, "kinetic_energy": "O 100%"}]}, "ground_state": {"method": "r²SCAN", "program": "dft", "energy_above_hull_meV_per_atom": 46, "magnetic_order": "none"}, "notes_on_the_results": {"notes": ["The Born charges, as means over directions and each element's atoms, are 3.45 for In, 4.38 for Ge, 4.89 for Sb and −2.12 for O. A line's dipole needn't follow from the mean Born charges, since their principal values run from −3.13 to −1.29 for O."]}, "run_times": {"this_property": ["r²SCAN DFPT Γ-point phonons, permittivity and Born charges with their ground state (18 atoms, 64 k-points, further k-points of its own for the field's response): 68 s on 16 vCPUs (Intel Xeon)."]}}